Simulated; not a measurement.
{"title": "Selective deposition: binding and first reactions of Ru(EtCp)₂ [bis(ethylcyclopentadienyl)ruthenium] on aminated monoclinic HfO₂(001), with 3.8 bridging NH₂ and 3.8 bridging OH per nm²", "notation": "A star marks what is bound to the surface. EtCp is ethylcyclopentadienyl.", "series": [{"series": "Selective deposition: Ru(EtCp)₂ [bis(ethylcyclopentadienyl)ruthenium] on each surface", "what_changes": "the surface"}, {"series": "Selective deposition: each precursor on aminated monoclinic HfO₂(001), with 3.8 bridging NH₂ and 3.8 bridging OH per nm²", "what_changes": "the precursor"}], "method": {"slab": "The slab was cut from the bulk crystal, with 4 trilayers, of which the lowest is held. NH₃ was split on it, at places that were sought with the learned potential PET-MAD and ranked in r²SCAN+rVV10. Its back has the same ending, which is held too. For this record DFT relaxed all but the 40 held atoms of the slab's 128 (Hf₃₂N₈H₂₄O₆₄), in a periodic cell of 10.18 by 10.37 Å at 90° (1.06 nm²) that is 35 Å high.", "dft": "Plane-wave PAW DFT, with a cutoff of 540 eV (around which the plane waves fade out), the Γ point alone, Gaussian smearing of 0.01 eV and a dipole correction. Each gas is one molecule in a box, at the same cutoff. Structures were converged on r²SCAN+rVV10's own forces, to 0.03 eV/Å unless a doubt says otherwise, by our optimiser, in which a learned potential only chooses the next point. Each energy is then a single point with a search for lower electronic states, magnetic ones included. The values in HSE06-D3(BJ), optB88-vdW, rev-vdW-DF2 and ωB97M-V are such single points on r²SCAN+rVV10's structures, and not those methods' own minima or saddles.", "search_for_poses": "Poses of the whole molecule were proposed by the learned potential PET-MAD-S 1.6.0 and another learned potential, from 240 starts and by brief heating. DFT relaxed 7 of the lowest. The bound state is the lowest that stayed whole, of those and of the reactions' own starts, and a lower one may exist.", "search_for_reactions": "The sorts of reaction were chosen by rule, from the molecule's groups and the face's sites. Each was searched with the potential PET-MAD (PET-MAD-S 1.6, learned from r²SCAN without spin), with D3(BJ) added, from many docked starts at a few sites of each kind and from the lowest poses, by climbing from half-made bonds and by driving them. A second search with a learned potential proposed further paths. DFT followed the likeliest paths of the likeliest sorts, going by their tops and by how firmly their products are held. A product is its own path's, and a lower one may lie at another site. A saddle has a negative curvature in DFT, and was followed down on both sides. No barrier was searched for between the gas, the bound state and a path's own start. A lower path, or another reaction altogether, may exist.", "warnings": "The optimiser's points go through the program's interface for dynamics, which can warn of a trajectory's energy whenever the search jumps to an unrelated structure. A real change of electronic state at a given structure shows against its single point, and is then listed as a doubt.", "states": "All of these are r²SCAN+rVV10's, unless a key names another method. An atom's number is its place in the cell, and a bonded neighbour is any atom within about 1.3 times the sum of the covalent radii, which at a saddle can be a mere contact. Energies count from the surface before the step, with any arriving gas far away. An imaginary wavenumber is from DFT's curvature along a direction that the optimiser's model gave, so its size is a lower limit. A slab's gap and edges are those of the whole thin slab at its k-points, surface states and underside included, so they aren't the material's own. Where a molecule has no bound empty level, its LUMO is a state of its box. The dipole is the whole cell's, and is positive where its positive end is on top. Lists of vibrations hold the other atoms still, and so can give a smaller imaginary one. Positions are those of the molecule and the atoms that hold it, with the vacuum along +z."}, "known_errors": ["This method's transition states missed our check against measurements: r²SCAN+rVV10 put 18 of 19, mostly of small molecules on silicon and metals, lower against the gas than experiments do, and was off by 0.38 eV on average (76% of their mean size, or 3.7 decades in a rate at 250 °C), and rev-vdW-DF2 by 0.30 eV (59%). A second check judged r²SCAN+rVV10's mean errors by pass marks that we fixed beforehand. Its measurements are mostly of small molecules, and its desorptions mostly of weakly bound ones, near 200 K. The 55 free-energy barriers to desorption from metals were 22% off, mostly too high, which passes, but is no better than guessing one value for all (rev-vdW-DF2 was 30% off, mostly too low, and misses). Without Au and Ag r²SCAN+rVV10's error is 32%, which would miss. The 31 on bare oxides and graphite were 18% off, which passes (rev-vdW-DF2 was 29% off, and misses). The 20 prefactors of desorption were 1.5 decades off, mostly too high, which only just passes, but is no better than guessing one value for all. The 16 free-energy barriers to a first reaction on metals were 26% off, mostly too low, which misses (rev-vdW-DF2 was 26% off, mostly too low, and misses). The 14 free-energy barriers to a layer's decomposition on metals were 51% off, mostly too high, which misses, and is no better than guessing one value for all (rev-vdW-DF2 was 50% off, and misses). The worst was four times too high, in a perfect layer that left its fragments no free site, and 3 more layers gave no value. The 10 chances that a precursor reacts at a collision were 4.2 decades off, too high in 8, which misses, and is no better than guessing one value for all (rev-vdW-DF2 was 4.0 decades off, too high in 8, and misses). About half of those references are our estimates from the dose that saturates a face, whereas the calculation is for its best site. The 12 chances that H₂ or CH₄ reacts at a collision with a metal were 1.6 decades off, too high in 12, which passes (rev-vdW-DF2 was 1.0 decades off, too high in 10, and passes). The 43 full layers' densities were 27% off, which misses. On metals the outcome was right for 42 of 43 molecules that react on heating, and 18 of 27 that leave whole, which misses. Another 5 of its slowest cases hadn't ended. No rate was checked for a precursor of Mo, Ru or Hf, on a native oxide, or for any precursor on a layer.", "In r²SCAN+rVV10, 39 bound states moved by 0.02 eV on average (1% of the binding), and by 0.2 eV at most. The tops of 34 fastest reactions moved by 0.11 eV (11% of the barrier): four were lower by 0.1 to 0.5 eV, and three were higher, the worst by 0.8 and 1.2 eV. Once a slower reaction's top fell by 0.5 eV, which made it the fastest. Both searches share their potentials and their rules for sites, so they can miss the same path.", "Outside the rates, energies are electronic ones, extrapolated to no smearing, with no zero-point, thermal or entropy terms and no spin–orbit coupling. They hold for this slab and coverage, and the slab's size wasn't varied for this case.", "The face is one ideal slab, without steps, defects or impurities other than any that its description names, and it carries one such molecule in each cell.", "These are calculated steps on ideal slabs, and no forecast of whether or where a film grows, even where the methods agree. A rule that we built on such steps called 22 of 50 published cases of selective deposition rightly (44%), where always saying “no selectivity” gets 25.", "The nitrided HfO₂ slab isn't in its lowest form. The values here count from the slab as it was prepared, unless they say otherwise. We didn't test whether a state has taken a lower form."], "doubts": ["Some of these results are doubtful; see the notes after them."], "binding": {"value": {"quantity": "adsorption energy, which is negative where it binds. With its sign turned it's the barrier to desorption, if none lies in the way of adsorption", "eV": {"r²SCAN+rVV10": -0.99, "HSE06-D3(BJ)": -1.2, "optB88-vdW": -1.12, "rev-vdW-DF2": -0.81, "ωB97M-V": -1.11}, "agreement": "The slab's 5 methods with dispersion agree on the sign, and span 0.39 eV, or 39% of r²SCAN+rVV10's value."}, "relaxed_poses_above_the_lowest_in_r²SCAN+rVV10_eV": "0.00, 0.06, 0.07, 0.08, 0.09, 0.22, 2.10. These are the relaxations' own energies, before any search for a lower magnetic state.", "held_by": "no bond or hydrogen bond, going by distances", "shortest_distances_Å": {"its H to the face's O": 2.24}, "states": {"the surface alone": {"bonded_neighbours_Å": {"Hf97": "O114 2.02, O94 2.05, O105 2.17, O92 2.20, O81 2.22, O88 2.27, N120 2.30", "O115": "Hf104 1.98, Hf98 2.02"}, "bader_charges_e": {"Hf97": 2.7, "O115": -1.29}, "gap_eV": {"r²SCAN+rVV10": 4.27, "HSE06-D3(BJ)": 5.37}, "band_edges_from_the_vacuum_eV": {"r²SCAN+rVV10": {"highest_filled": -6.02, "lowest_empty": -1.75}, "HSE06-D3(BJ)": {"highest_filled": -6.7, "lowest_empty": -1.33}}, "dipole_e_Å": -0.01}, "the free molecule": {"bonded_neighbours_Å": {"Ru129": "10 C at 2.18 to 2.19", "H137": "C130 1.08", "H159": "C150 1.08"}, "bader_charges_e": {"Ru129": 0.66, "H137": 0.04, "H159": 0.03}, "homo_lumo_gap_eV": {"r²SCAN+rVV10": 4.27, "HSE06-D3(BJ)": 5.01}}, "the bound molecule": {"bonded_neighbours_Å": {"Hf97": "O114 2.02, O94 2.05, O105 2.17, O92 2.20, O81 2.22, O88 2.26, N120 2.29", "O115": "Hf104 1.98, Hf98 2.02", "Ru129": "10 C at 2.17 to 2.19", "H137": "C130 1.08", "H159": "C150 1.08"}, "bader_charges_e": {"Hf97": 2.69, "O115": -1.29, "Ru129": 0.65, "H137": 0.09, "H159": 0.03, "sum over the atoms from the gas": 0.0}, "gap_eV": {"r²SCAN+rVV10": 2.97, "HSE06-D3(BJ)": 4.09}, "dipole_e_Å": 0.02}}, "vibrations": {"method": "r²SCAN+rVV10, harmonic, with imaginary wavenumbers written as negative", "moving_atoms": "C14H18Ru", "zero_point_energy_less_the_reactants_eV": 0.02, "wavenumbers_per_cm": [3233, 3222, 3218, 3206, 3202, 3199, 3192, 3181, 3099, 3092, 3080, 3066, 3055, 3032, 3016, 3007, 3000, 2981, 1506, 1499, 1494, 1489, 1486, 1484, 1475, 1467, 1415, 1413, 1401, 1398, 1391, 1389, 1382, 1373, 1334, 1329, 1285, 1283, 1259, 1244, 1230, 1220, 1095, 1080, 1075, 1067, 1060, 1057, 1055, 1052, 1035, 1025, 989, 976, 942, 917, 908, 899, 880, 862, 853, 840, 832, 826, 815, 807, 799, 788, 682, 640, 617, 607, 603, 594, 485, 468, 434, 420, 387, 375, 355, 336, 283, 261, 246, 228, 197, 164, 153, 126, 112, 83, 71, 63, 53, 44, 28, 25, 18]}, "positions_Å": "O81 5.98 3.47 14.04; O88 7.80 1.28 14.60; O92 8.28 3.94 14.89; O94 4.96 1.82 15.75; Hf97 6.78 2.75 15.98; Hf98 6.77 7.94 15.99; Hf104 8.84 5.40 16.22; O105 5.61 4.44 16.70; O114 7.40 1.21 17.12; O115 7.41 6.41 17.14; N120 8.09 3.80 17.54; Ru129 6.78 3.77 21.23; C130 7.50 5.65 20.38; C131 6.51 5.93 21.37; C132 5.23 6.67 21.14; C133 4.75 6.63 19.69; C134 7.00 5.42 22.61; C135 8.28 4.83 22.39; C136 8.59 4.97 21.00; H137 7.44 5.94 19.33; H138 4.46 6.24 21.80; H139 5.35 7.71 21.45; H140 5.41 7.21 19.05; H141 3.74 7.02 19.60; H142 4.75 5.60 19.32; H143 6.48 5.48 23.56; H144 8.91 4.36 23.14; H145 9.49 4.64 20.51; C146 5.59 2.17 22.12; C147 4.87 2.73 21.01; C148 3.49 3.32 21.08; C149 2.41 2.28 20.76; C150 5.66 2.51 19.84; C151 6.86 1.82 20.22; C152 6.81 1.62 21.63; H153 5.26 2.18 23.14; H154 3.33 3.73 22.08; H155 3.42 4.16 20.38; H156 2.47 1.44 21.46; H157 2.54 1.88 19.75; H158 1.41 2.71 20.83; H159 5.41 2.83 18.84; H160 7.63 1.51 19.53; H161 7.57 1.13 22.22"}, "reactions": [{"sort": "exchange of its EtCp with the face's O–H", "equation": "O–H* + Ru(EtCp)₂ → O–Ru(EtCp)* + EtCpH", "reacting_bonds": {"where_the_path's_search_began": "at an O atom bonded to two Hf, with the proton of a neighbour, an OH bonded to two Hf", "bonds_to_form": ["H109–C146", "Ru129–O115"], "bonds_to_break": ["O105–H109"], "bonds_free_to_break_or_stay": ["Ru129–C146", "Ru129–C147", "Ru129–C150", "Ru129–C151", "Ru129–C152"]}, "outcome": "Two saddles were found on the path.", "doubts": ["Some of these results are doubtful; see the notes after them."], "values": [{"quantity": "barrier, from the bound molecule to the highest saddle", "eV": {"r²SCAN+rVV10": 2.33, "HSE06-D3(BJ)": 2.56, "optB88-vdW": 2.25, "rev-vdW-DF2": 2.34, "ωB97M-V": 2.67}, "agreement": "The slab's 5 methods with dispersion span 0.42 eV, or 18% of r²SCAN+rVV10's value."}, {"quantity": "energy of the highest saddle, from the reactants apart", "eV": {"r²SCAN+rVV10": 1.34, "HSE06-D3(BJ)": 1.36, "optB88-vdW": 1.12, "rev-vdW-DF2": 1.52, "ωB97M-V": 1.57}, "agreement": "The slab's 5 methods with dispersion agree on the sign, and span 0.45 eV, or 34% of r²SCAN+rVV10's value."}, {"quantity": "reaction energy with all the products on the surface, from the reactants apart", "eV": {"r²SCAN+rVV10": 0.56, "HSE06-D3(BJ)": 0.61, "optB88-vdW": 0.26, "rev-vdW-DF2": 0.71, "ωB97M-V": 0.67}, "agreement": "The slab's 5 methods with dispersion agree on the sign, and span 0.45 eV, or 80% of r²SCAN+rVV10's value."}, {"quantity": "reaction energy with the by-product in the gas, from the reactants apart", "eV": {"r²SCAN+rVV10": 1.53, "HSE06-D3(BJ)": 1.44, "optB88-vdW": 1.25, "rev-vdW-DF2": 1.51, "ωB97M-V": 1.56}, "agreement": "The slab's 5 methods with dispersion agree on the sign, and span 0.31 eV, or 20% of r²SCAN+rVV10's value."}, {"quantity": "desorption energy of the by-product, which includes the surface's relaxation afterwards, with no barrier searched for", "eV": {"r²SCAN+rVV10": 0.97, "HSE06-D3(BJ)": 0.83, "optB88-vdW": 0.99, "rev-vdW-DF2": 0.8, "ωB97M-V": 0.89}, "agreement": "The slab's 5 methods with dispersion agree on the sign, and span 0.19 eV, or 20% of r²SCAN+rVV10's value."}], "notes": ["Where two minima follow each other on the path, the saddle between them wasn't located. They can differ in conformation or in bonding."], "states": [{"state": "the path's start", "is": "a minimum", "energy_eV": -0.76, "lengths_Å": {"H109–C146": 3.12, "Ru129–O115": 3.98, "O105–H109": 1.0, "Ru129–C146": 2.2, "Ru129–C147": 2.21, "Ru129–C150": 2.18, "Ru129–C151": 2.18, "Ru129–C152": 2.18}, "bonded_neighbours_Å": {"O105": "H109 1.00, Hf103 2.14, Hf97 2.17", "H109": "O105 1.00", "O115": "Hf104 1.98, Hf98 2.02", "Ru129": "10 C at 2.17 to 2.21", "C146": "H153 1.08, C152 1.43, C147 1.43, Ru129 2.20", "C147": "C146 1.43, C150 1.43, C148 1.50, Ru129 2.21", "C150": "H159 1.08, C151 1.43, C147 1.43, Ru129 2.18", "C151": "H160 1.08, C150 1.43, C152 1.43, Ru129 2.18", "C152": "H161 1.08, C146 1.43, C151 1.43, Ru129 2.18"}, "bader_charges_e": {"O105": -1.34, "H109": 0.62, "O115": -1.28, "Ru129": 0.66, "C146": -0.12, "C147": -0.1, "C150": -0.12, "C151": -0.11, "C152": -0.12, "sum over the atoms from the gas": 0.0}, "gap_eV": {"r²SCAN+rVV10": 3.0, "HSE06-D3(BJ)": 4.1}, "dipole_e_Å": 0.08}, {"state": "intermediate 1", "is": "a minimum", "energy_eV": 0.9, "lengths_Å": {"H109–C146": 2.61, "Ru129–O115": 2.35, "O105–H109": 0.98, "Ru129–C146": 3.25, "Ru129–C147": 2.5, "Ru129–C150": 2.19, "Ru129–C151": 2.87, "Ru129–C152": 3.44}}, {"state": "saddle 1", "is": "a saddle", "energy_eV": 0.94, "lengths_Å": {"H109–C146": 2.81, "Ru129–O115": 2.24, "O105–H109": 0.98, "Ru129–C146": 3.69, "Ru129–C147": 2.86, "Ru129–C150": 2.22, "Ru129–C151": 3.02, "Ru129–C152": 3.78}, "angles_deg": {"O105–H109–C146": 100, "Ru129–C146–H109": 60, "C146–Ru129–O115": 75, "C147–Ru129–O115": 94, "C150–Ru129–O115": 95, "C151–Ru129–O115": 70, "C152–Ru129–O115": 63}, "imaginary_wavenumber_per_cm": 34, "bonded_neighbours_Å": {"O105": "H109 0.98, Hf103 2.14, Hf97 2.14", "H109": "O105 0.98", "O115": "Hf104 2.01, Hf98 2.07, Ru129 2.24", "Ru129": "C136 2.09, C130 2.11, C131 2.14, C135 2.15, C134 2.22, C150 2.22, O115 2.24", "C146": "H153 1.08, C147 1.38, C152 1.43", "C147": "C146 1.38, C150 1.46, C148 1.50", "C150": "H159 1.09, C151 1.44, C147 1.46, Ru129 2.22", "C151": "H160 1.08, C152 1.38, C150 1.44", "C152": "H161 1.08, C151 1.38, C146 1.43"}, "bader_charges_e": {"O105": -1.33, "H109": 0.62, "O115": -1.29, "Ru129": 0.68, "C146": -0.07, "C147": -0.09, "C150": -0.16, "C151": -0.07, "C152": -0.15}, "gap_eV": {"r²SCAN+rVV10": 2.25, "HSE06-D3(BJ)": 3.21}, "dipole_e_Å": 0.0}, {"state": "intermediate 2", "is": "a minimum", "energy_eV": 0.82, "lengths_Å": {"H109–C146": 3.16, "Ru129–O115": 2.23, "O105–H109": 0.98, "Ru129–C146": 4.07, "Ru129–C147": 3.14, "Ru129–C150": 2.24, "Ru129–C151": 3.12, "Ru129–C152": 4.07}, "other_bonds_since_the_reactants": "N120–Ru129 formed"}, {"state": "saddle 2", "is": "a saddle", "energy_eV": 1.34, "lengths_Å": {"H109–C146": 1.47, "Ru129–O115": 2.22, "O105–H109": 1.18, "Ru129–C146": 3.37, "Ru129–C147": 2.45, "Ru129–C150": 2.42, "Ru129–C151": 3.35, "Ru129–C152": 3.84}, "angles_deg": {"O105–H109–C146": 166, "Ru129–C146–H109": 82, "C146–Ru129–O115": 71, "C147–Ru129–O115": 92, "C150–Ru129–O115": 89, "C151–Ru129–O115": 67, "C152–Ru129–O115": 60}, "imaginary_wavenumber_per_cm": 1069, "bonded_neighbours_Å": {"O105": "H109 1.18, Hf97 2.03, Hf103 2.15", "H109": "O105 1.18", "O115": "Hf104 2.00, Hf98 2.03, Ru129 2.22", "Ru129": "C130 2.14, C131 2.15, C134 2.18, C136 2.20, C135 2.21, C150 2.42, C147 2.45, N120 2.18, O115 2.22", "C146": "H153 1.09, C152 1.44, C147 1.46", "C147": "C150 1.42, C146 1.46, C148 1.51, Ru129 2.45", "C150": "H159 1.08, C147 1.42, C151 1.43, Ru129 2.42", "C151": "H160 1.08, C152 1.37, C150 1.43", "C152": "H161 1.09, C151 1.37, C146 1.44"}, "bader_charges_e": {"O105": -1.31, "H109": 0.47, "O115": -1.25, "Ru129": 0.78, "C146": -0.2, "C147": -0.1, "C150": -0.1, "C151": -0.06, "C152": -0.12}, "gap_eV": {"r²SCAN+rVV10": 2.47, "HSE06-D3(BJ)": 3.36}, "dipole_e_Å": 0.05, "other_bonds_since_the_reactants": "N120–Ru129 formed, and Hf97–N120 parted"}, {"state": "the path's end", "is": "a minimum", "energy_eV": 0.56, "lengths_Å": {"H109–C146": 1.1, "Ru129–O115": 2.24, "O105–H109": 2.08, "Ru129–C146": 3.25, "Ru129–C147": 2.24, "Ru129–C150": 2.22, "Ru129–C151": 3.18, "Ru129–C152": 3.67}, "bonded_neighbours_Å": {"O105": "Hf97 1.95, Hf103 2.04", "H109": "C146 1.10", "O115": "Hf104 2.01, Hf98 2.04, Ru129 2.24", "Ru129": "C130 2.14, C131 2.15, C150 2.22, C134 2.22, C147 2.24, C136 2.24, C135 2.30, N120 2.15, O115 2.24", "C146": "H109 1.10, H153 1.10, C152 1.49, C147 1.52", "C147": "C150 1.43, C148 1.51, C146 1.52, Ru129 2.24", "C150": "H159 1.08, C147 1.43, C151 1.46, Ru129 2.22", "C151": "H160 1.08, C152 1.34, C150 1.46", "C152": "H161 1.09, C151 1.34, C146 1.49"}, "bader_charges_e": {"O105": -1.32, "H109": 0.07, "O115": -1.25, "Ru129": 0.88, "C146": 0.01, "C147": -0.1, "C150": -0.1, "C151": -0.04, "C152": -0.09}, "gap_eV": {"r²SCAN+rVV10": 2.83, "HSE06-D3(BJ)": 4.02}, "dipole_e_Å": 0.39, "other_bonds_since_the_reactants": "N120–Ru129 formed, and Hf97–N120 parted"}, {"state": "the surface after the step", "is": "a minimum", "lengths_Å": {"Ru129–O115": 2.09}, "bonded_neighbours_Å": {"O105": "Hf97 1.96, Hf103 2.03", "O115": "Hf104 2.03, Hf98 2.06, Ru129 2.09", "Ru129": "N120 2.08, O115 2.09, C134 2.10, C131 2.12, C130 2.12, C136 2.16, C135 2.18"}, "bader_charges_e": {"O105": -1.32, "O115": -1.26, "Ru129": 0.77}, "gap_eV": {"r²SCAN+rVV10": 1.97, "HSE06-D3(BJ)": 3.25}, "band_edges_from_the_vacuum_eV": {"r²SCAN+rVV10": {"highest_filled": -4.41, "lowest_empty": -2.44}, "HSE06-D3(BJ)": {"highest_filled": -5.17, "lowest_empty": -1.92}}, "dipole_e_Å": 0.21, "other_bonds_since_the_reactants": "N120–Ru129 formed, and Hf97–N120 parted"}, {"state": "the leaving gas", "is": "a molecule of C₇H₁₀", "lengths_Å": {"H109–C146": 1.1}, "bonded_neighbours_Å": {"H109": "C146 1.10", "C146": "H109 1.10, H153 1.10, C152 1.50, C147 1.50", "C147": "C150 1.35, C148 1.49, C146 1.50", "C150": "H159 1.08, C147 1.35, C151 1.46", "C151": "H160 1.08, C152 1.35, C150 1.46", "C152": "H161 1.08, C151 1.35, C146 1.50"}, "bader_charges_e": {"H109": 0.02, "C146": 0.01, "C147": -0.04, "C150": -0.05, "C151": -0.04, "C152": -0.05}, "homo_lumo_gap_eV": {"r²SCAN+rVV10": 3.97, "HSE06-D3(BJ)": 4.78}}], "vibrations_at_its_top": {"method": "r²SCAN+rVV10, harmonic, with imaginary wavenumbers written as negative", "moving_atoms": "C14H21NO3Ru", "zero_point_energy_less_the_reactants_eV": -0.12, "wavenumbers_per_cm": [3560, 3476, 3259, 3221, 3210, 3205, 3181, 3177, 3127, 3115, 3111, 3097, 3092, 3091, 3086, 3056, 3016, 3014, 2997, 2990, 1537, 1516, 1507, 1497, 1489, 1487, 1484, 1473, 1471, 1453, 1429, 1419, 1406, 1395, 1393, 1389, 1384, 1347, 1331, 1323, 1288, 1283, 1242, 1238, 1232, 1208, 1196, 1137, 1089, 1084, 1073, 1063, 1062, 1058, 1054, 1032, 1031, 984, 976, 957, 944, 927, 912, 900, 888, 885, 859, 845, 838, 835, 819, 808, 789, 782, 749, 676, 663, 629, 626, 619, 611, 607, 588, 575, 557, 544, 522, 479, 463, 454, 414, 403, 377, 363, 354, 335, 329, 320, 288, 278, 251, 246, 226, 216, 203, 191, 165, 157, 147, 133, 115, 99, 95, 82, 71, 64, 52, 40, 32, -1079]}, "positions_Å": {"saddle 2": "Hf97 6.68 2.77 15.90; Hf98 6.78 7.98 16.07; Hf103 3.86 5.37 16.21; Hf104 8.85 5.43 16.34; O105 5.67 4.33 16.72; H109 5.71 4.59 17.88; O115 7.55 6.58 17.32; Ru129 8.57 6.04 19.22; C130 9.40 6.33 21.17; C131 10.23 5.43 20.44; C132 10.66 4.05 20.80; C133 12.02 4.06 21.51; C134 10.74 6.17 19.32; C135 10.22 7.50 19.38; C136 9.39 7.61 20.52; H137 8.87 6.08 22.08; H138 9.91 3.57 21.44; H139 10.74 3.45 19.89; H140 12.78 4.55 20.89; H141 12.36 3.05 21.72; H142 11.97 4.61 22.45; H143 11.48 5.84 18.62; H144 10.44 8.29 18.68; H145 8.87 8.49 20.85; C146 5.40 4.90 19.28; C147 6.50 5.17 20.20; C148 6.93 4.08 21.16; C149 5.81 3.70 22.13; C150 6.53 6.57 20.42; C151 5.45 7.17 19.69; C152 4.74 6.17 19.08; H153 4.83 3.99 19.42; H154 7.23 3.19 20.59; H155 7.80 4.39 21.73; H156 5.47 4.58 22.69; H157 6.16 2.96 22.85; H158 4.95 3.28 21.61; H159 7.01 7.06 21.25; H160 5.23 8.23 19.66; H161 3.80 6.31 18.55", "the surface after the step": "Hf97 6.62 2.82 15.91; Hf98 6.78 8.00 16.02; Hf103 3.89 5.33 16.25; Hf104 8.88 5.41 16.24; O105 5.60 4.31 16.67; O115 7.60 6.59 17.27; N120 8.11 4.24 17.99; Ru129 8.44 5.99 19.08; C130 8.83 5.70 21.15; C131 9.96 5.29 20.39; C132 10.56 3.93 20.32; C133 11.86 3.82 21.12; C134 10.41 6.45 19.65; C135 9.60 7.58 20.03; C136 8.60 7.11 20.92; H137 8.24 5.06 21.79; H138 9.83 3.20 20.69; H139 10.75 3.67 19.27; H140 12.59 4.56 20.77; H141 12.30 2.83 21.02; H142 11.68 4.02 22.18; H143 11.24 6.47 18.96; H144 9.73 8.59 19.68; H145 7.81 7.71 21.35"}, "notes_on_the_results": {"doubts": ["Intermediate 1 lies 1.67 eV above the path's start. No path up to it was converged, so a higher saddle may lie there.", "In saddle 2 the molecule comes within 2.5 Å of its periodic image, so the values are those of a crowded layer."]}}, {"sort": "exchange of its EtCp with the face's N–H", "equation": "N–H* + Ru(EtCp)₂ → N–Ru(EtCp)* + EtCpH", "reacting_bonds": {"where_the_path's_search_began": "at an NH₂ bonded to two Hf, with that group's own hydrogen", "bonds_to_form": ["H126–C130", "Ru129–N117"], "bonds_to_break": ["N117–H126"], "bonds_free_to_break_or_stay": ["Ru129–C130", "Ru129–C131", "Ru129–C134", "Ru129–C135", "Ru129–C136"]}, "outcome": "Three saddles were found on the path.", "values": [{"quantity": "barrier, from the bound molecule to the highest saddle", "eV": {"r²SCAN+rVV10": 2.57, "HSE06-D3(BJ)": 2.62, "optB88-vdW": 2.49, "rev-vdW-DF2": 2.56, "ωB97M-V": 2.84}, "agreement": "The slab's 5 methods with dispersion span 0.35 eV, or 14% of r²SCAN+rVV10's value."}, {"quantity": "energy of the highest saddle, from the reactants apart", "eV": {"r²SCAN+rVV10": 1.58, "HSE06-D3(BJ)": 1.42, "optB88-vdW": 1.36, "rev-vdW-DF2": 1.74, "ωB97M-V": 1.73}, "agreement": "The slab's 5 methods with dispersion agree on the sign, and span 0.38 eV, or 24% of r²SCAN+rVV10's value."}, {"quantity": "reaction energy with all the products on the surface, from the reactants apart", "eV": {"r²SCAN+rVV10": 0.93, "HSE06-D3(BJ)": 0.76, "optB88-vdW": 0.64, "rev-vdW-DF2": 1.13, "ωB97M-V": 0.93}, "agreement": "The slab's 5 methods with dispersion agree on the sign, and span 0.49 eV, or 53% of r²SCAN+rVV10's value."}, {"quantity": "reaction energy with the by-product in the gas, from the reactants apart", "eV": {"r²SCAN+rVV10": 1.72, "HSE06-D3(BJ)": 1.61, "optB88-vdW": 1.51, "rev-vdW-DF2": 1.73, "ωB97M-V": 1.81}, "agreement": "The slab's 5 methods with dispersion agree on the sign, and span 0.30 eV, or 17% of r²SCAN+rVV10's value."}, {"quantity": "desorption energy of the by-product, which includes the surface's relaxation afterwards, with no barrier searched for", "eV": {"r²SCAN+rVV10": 0.79, "HSE06-D3(BJ)": 0.85, "optB88-vdW": 0.86, "rev-vdW-DF2": 0.6, "ωB97M-V": 0.88}, "agreement": "The slab's 5 methods with dispersion agree on the sign, and span 0.28 eV, or 35% of r²SCAN+rVV10's value."}], "states": [{"state": "saddle 3", "is": "a saddle", "energy_eV": 1.58, "lengths_Å": {"H126–C130": 1.37, "Ru129–N117": 2.19, "N117–H126": 1.49, "Ru129–C130": 2.37, "Ru129–C131": 3.31, "Ru129–C134": 3.99, "Ru129–C135": 3.77, "Ru129–C136": 2.83}, "angles_deg": {"N117–H126–C130": 168, "Ru129–C130–H126": 49, "H126–N117–Ru129": 55, "C130–Ru129–N117": 77, "C131–Ru129–N117": 87, "C134–Ru129–N117": 104, "C135–Ru129–N117": 113, "C136–Ru129–N117": 102}, "imaginary_wavenumber_per_cm": 1179, "bonded_neighbours_Å": {"N117": "H121 1.02, Ru129 2.19, Hf101 2.20, Hf98 2.27", "H126": "C130 1.37, Ru129 1.80", "Ru129": "H126 1.80, C146 2.12, C147 2.15, C152 2.16, C150 2.18, C151 2.18, C130 2.37, N117 2.19, O114 2.19", "C130": "H137 1.10, H126 1.37, C131 1.48, C136 1.49, Ru129 2.37", "C131": "C134 1.36, C130 1.48, C132 1.49", "C134": "H143 1.08, C131 1.36, C135 1.44", "C135": "H144 1.08, C136 1.36, C134 1.44", "C136": "H145 1.08, C135 1.36, C130 1.49"}, "bader_charges_e": {"N117": -1.39, "H126": 0.26, "Ru129": 0.76, "C130": -0.27, "C131": -0.04, "C134": -0.06, "C135": -0.05, "C136": -0.09}, "gap_eV": {"r²SCAN+rVV10": 2.51, "HSE06-D3(BJ)": 3.45}, "dipole_e_Å": -0.01, "other_bonds_since_the_reactants": "O114–Ru129 formed"}, {"state": "the path's end", "is": "a minimum", "energy_eV": 0.93, "lengths_Å": {"H126–C130": 1.1, "Ru129–N117": 2.04, "N117–H126": 3.37, "Ru129–C130": 3.19, "Ru129–C131": 4.58, "Ru129–C134": 5.35, "Ru129–C135": 4.85, "Ru129–C136": 3.57}, "bonded_neighbours_Å": {"N117": "H121 1.02, Ru129 2.04, Hf101 2.18, Hf98 2.26", "H126": "C130 1.10", "Ru129": "N117 2.04, C150 2.11, C147 2.12, C146 2.13, C152 2.18, C151 2.18, O114 2.15", "C130": "H137 1.09, H126 1.10, C136 1.49, C131 1.50", "C131": "C134 1.36, C132 1.49, C130 1.50", "C134": "H143 1.08, C131 1.36, C135 1.45", "C135": "H144 1.08, C136 1.35, C134 1.45", "C136": "H145 1.08, C135 1.35, C130 1.49"}, "bader_charges_e": {"N117": -1.4, "H126": 0.04, "Ru129": 0.77, "C130": -0.03, "C131": -0.04, "C134": -0.05, "C135": -0.03, "C136": -0.1}, "gap_eV": {"r²SCAN+rVV10": 2.0, "HSE06-D3(BJ)": 3.15}, "dipole_e_Å": 0.1, "other_bonds_since_the_reactants": "O114–Ru129 formed"}, {"state": "the surface after the step", "is": "a minimum", "lengths_Å": {"Ru129–N117": 2.02}, "bonded_neighbours_Å": {"N117": "H121 1.02, Ru129 2.02, Hf101 2.17, Hf98 2.26", "Ru129": "N117 2.02, C150 2.11, C147 2.12, C146 2.12, C152 2.17, C151 2.19, O114 2.12"}, "bader_charges_e": {"N117": -1.4, "Ru129": 0.76}, "gap_eV": {"r²SCAN+rVV10": 1.88, "HSE06-D3(BJ)": 3.05}, "band_edges_from_the_vacuum_eV": {"r²SCAN+rVV10": {"highest_filled": -4.25, "lowest_empty": -2.37}, "HSE06-D3(BJ)": {"highest_filled": -4.92, "lowest_empty": -1.87}}, "dipole_e_Å": 0.01, "other_bonds_since_the_reactants": "O114–Ru129 formed"}]}, {"sort": "scission of its Ru–EtCp bond", "equation": "Ru(EtCp)₂ → Ru(EtCp)* + EtCp*", "reacting_bonds": {"where_the_path's_search_began": "with the molecule's Ru brought to an OH bonded to two Hf, and its C to a Hf atom bonded to one N and five O", "bonds_to_form": ["Ru129–O107", "C135–Hf102"], "bonds_to_break": ["Ru129–C130", "Ru129–C131", "Ru129–C134", "Ru129–C135", "Ru129–C136"]}, "outcome": "Two saddles were found on the path. Another proposed path has a saddle 1.37 eV lower in r²SCAN+rVV10, but was passed over, as its product was poorer or its other stages higher or not found. The product has a lower form, which a learned potential found and DFT relaxed, and the way to it wasn't calculated. The reaction energy is that form's.", "doubts": ["Some of these results are doubtful; see the notes after them."], "values": [{"quantity": "barrier, from the bound molecule to the highest saddle", "eV": {"r²SCAN+rVV10": 3.23, "HSE06-D3(BJ)": 3.33, "optB88-vdW": 3.17, "rev-vdW-DF2": 3.26, "ωB97M-V": 3.43}, "agreement": "The slab's 5 methods with dispersion span 0.26 eV, or 8% of r²SCAN+rVV10's value."}, {"quantity": "energy of the highest saddle, from the reactants apart", "eV": {"r²SCAN+rVV10": 2.24, "HSE06-D3(BJ)": 2.13, "optB88-vdW": 2.04, "rev-vdW-DF2": 2.44, "ωB97M-V": 2.33}, "agreement": "The slab's 5 methods with dispersion agree on the sign, and span 0.40 eV, or 18% of r²SCAN+rVV10's value."}, {"quantity": "reaction energy with all the products on the surface, from the reactants apart", "eV": {"r²SCAN+rVV10": 1.92, "HSE06-D3(BJ)": 1.74, "optB88-vdW": 1.73, "rev-vdW-DF2": 2.16, "ωB97M-V": 1.92}, "agreement": "The slab's 5 methods with dispersion agree on the sign, and span 0.43 eV, or 22% of r²SCAN+rVV10's value."}], "notes": ["Where two minima follow each other on the path, the saddle between them wasn't located. They can differ in conformation or in bonding."], "states": [{"state": "saddle 2", "is": "a saddle", "energy_eV": 2.24, "lengths_Å": {"Ru129–O107": 2.62, "C135–Hf102": 2.72, "Ru129–C130": 3.12, "Ru129–C131": 4.06, "Ru129–C134": 4.38, "Ru129–C135": 3.75, "Ru129–C136": 2.88}, "angles_deg": {"C130–Ru129–O107": 123, "C131–Ru129–O107": 124, "C134–Ru129–O107": 106, "C135–Ru129–O107": 90, "C136–Ru129–O107": 96, "Ru129–C135–Hf102": 77}, "imaginary_wavenumber_per_cm": 53, "bonded_neighbours_Å": {"Hf102": "O116 1.99, O94 2.04, O91 2.07, O106 2.13, O86 2.25, H128 2.30, N119 2.40, C135 2.72", "O107": "H110 1.03, Hf101 2.18, Hf100 2.19", "Ru129": "C146 2.10, C147 2.11, C152 2.13, C150 2.14, C151 2.17, N119 2.13", "C130": "H137 1.08, C136 1.40, C131 1.42", "C131": "C134 1.39, C130 1.42, C132 1.50", "C134": "H143 1.08, C131 1.39, C135 1.42", "C135": "H144 1.09, C134 1.42, C136 1.44, Hf102 2.72", "C136": "H145 1.08, C130 1.40, C135 1.44"}, "bader_charges_e": {"Hf102": 2.64, "O107": -1.35, "Ru129": 0.73, "C130": -0.08, "C131": -0.05, "C134": -0.08, "C135": -0.25, "C136": -0.14, "sum over the atoms from the gas": -0.03}, "gap_eV": {"r²SCAN+rVV10": 2.36, "HSE06-D3(BJ)": 3.24}, "dipole_e_Å": -0.15, "other_bonds_since_the_reactants": "Hf102–H128 and N119–Ru129 formed"}, {"state": "the settled product", "bonded_neighbours_Å": {"Hf102": "O94 2.03, O106 2.08, O91 2.09, O116 2.12, O86 2.29, N119 2.37, C135 2.66", "O107": "Hf100 2.12, Hf101 2.13, Ru129 2.14", "Ru129": "C146 2.11, C150 2.12, C152 2.15, C151 2.15, C147 2.16, O107 2.14, N119 2.18", "C130": "H137 1.08, C136 1.38, C131 1.43", "C131": "C134 1.38, C130 1.43, C132 1.50", "C134": "H143 1.08, C131 1.38, C135 1.44", "C135": "H144 1.09, C134 1.44, C136 1.45, Hf102 2.66", "C136": "H145 1.08, C130 1.38, C135 1.45"}, "bader_charges_e": {"Hf102": 2.65, "O107": -1.31, "Ru129": 0.74, "C130": -0.09, "C131": -0.06, "C134": -0.09, "C135": -0.3, "C136": -0.1}, "gap_eV": {"r²SCAN+rVV10": 1.54, "HSE06-D3(BJ)": 2.43}, "dipole_e_Å": -0.24}], "notes_on_the_results": {"doubts": ["In saddle 2 the molecule comes within 2.7 Å of its periodic image, so the values are those of a crowded layer."]}}], "rates": {"about": "Rates are by transition-state theory, from each named method's energies on r²SCAN+rVV10's structures, with a value for each temperature. The spread is the range of the methods' logarithms. rev-vdW-DF2 and optB88-vdW are close kin, so their agreement shows little. Gases are ideal, with their translation, rigid rotation, symmetry number and spin. Calculated vibrations are r²SCAN+rVV10's harmonic ones, of the whole molecule and of the surface's light atoms that it engages. A small imaginary one counts as real, and any under 50 cm⁻¹ is raised to that. Estimated vibrations come from a rule of ours, which turns a gas's rigid motions into soft vibrations and is fitted to calculated ones, so their prefactors are only typical ones. On 919 calculated states, most of them outside that fit, it misses the free energy's thermal part by 12% on average (about 13-fold in a rate at 280 °C), and by far more with bulky ligands, so it's shifted to match a like calculated state where there is one. Every site is taken to cover 0.2 nm², to match the calculated one, to ignore its neighbours and to trap each molecule that strikes it while it's empty. Desorption follows from that by detailed balance. “At once” marks a constant over kT/h, about 10¹³ s⁻¹, where this theory fails and no spread is given. A reaction's rate is how fast an unreacted site is converted for good, if that were its only reaction. A product can fall back until its by-product leaves, or until a further step uses it up, which is assumed to take a second. Only the time that a site spends unreacted is counted, so a rate can exceed that step's. The rate includes the wait for a molecule, so it can't exceed the collisions, and methods that all reach that limit may still differ on the barrier. Tunnelling, other conformers and a weakly bound molecule's free gliding are left out, so the spread isn't the whole error. These are single steps on an ideal face, and not rates of growth.", "celsius": [150, 250, 350, 450], "gas_pressure_Pa": 10, "log10_collisions_with_a_site_per_second": [4.2, 4.1, 4.1, 4.1], "the_whole_molecule": {"vibrations": "calculated", "entropy_of_adsorption_J_per_mol_K_at_250_C_and_1_bar": -191, "desorption": {"log10_prefactor_per_second_at_250_C": 17.9, "arrhenius_activation_energy_eV_at_250_C": {"r²SCAN+rVV10": 0.88, "rev-vdW-DF2": 0.71, "optB88-vdW": 1.01, "HSE06-D3(BJ)": 1.09, "ωB97M-V": 1.0}, "log10_rate_constant_per_second": {"r²SCAN+rVV10": [7.3, 9.4, 10.7, 11.7], "rev-vdW-DF2": [9.4, 11.1, 12.1, 12.9], "optB88-vdW": [5.8, 8.1, 9.7, 10.8], "HSE06-D3(BJ)": [4.8, 7.4, 9.0, 10.2], "ωB97M-V": [5.9, 8.2, 9.8, 10.9], "spread": [4.6, 3.7, 3.1, 2.7]}}, "log10_share_of_sites_taken_if_it_did_not_react": {"r²SCAN+rVV10": [-3.1, -5.2, -6.6, -7.6], "rev-vdW-DF2": [-5.3, -6.9, -8.0, -8.8], "optB88-vdW": [-1.6, -4.0, -5.6, -6.7], "HSE06-D3(BJ)": [-0.7, -3.2, -4.9, -6.2], "ωB97M-V": [-1.8, -4.1, -5.7, -6.8], "spread": [4.6, 3.7, 3.1, 2.6]}}, "reactions": [{"equation": "O–H* + Ru(EtCp)₂ → O–Ru(EtCp)* + EtCpH", "vibrations": "calculated", "over_its_transition_state_from_the_bound_molecule": {"log10_prefactor_per_second_at_250_C": 13.2, "arrhenius_activation_energy_eV_at_250_C": {"r²SCAN+rVV10": 2.22, "rev-vdW-DF2": 2.23, "optB88-vdW": 2.14, "HSE06-D3(BJ)": 2.45, "ωB97M-V": 2.56}, "log10_rate_constant_per_second": {"r²SCAN+rVV10": [-13.3, -8.2, -4.8, -2.3], "rev-vdW-DF2": [-13.3, -8.3, -4.8, -2.3], "optB88-vdW": [-12.2, -7.4, -4.1, -1.7], "HSE06-D3(BJ)": [-16.0, -10.5, -6.7, -3.9], "ωB97M-V": [-17.3, -11.5, -7.5, -4.7], "spread": [5.1, 4.1, 3.4, 3.0]}}, "log10_reverse_rate_constant_per_second": {"r²SCAN+rVV10": [5.3, 6.8, 7.8, 8.6], "rev-vdW-DF2": [5.0, 6.6, 7.6, 8.4], "optB88-vdW": [4.3, 6.0, 7.2, 8.0], "HSE06-D3(BJ)": [5.7, 7.1, 8.1, 8.8], "ωB97M-V": [4.0, 5.7, 6.9, 7.8], "spread": [1.7, 1.4, 1.2, 1.0]}, "desorption_of_its_by_product": {"log10_prefactor_per_second_at_250_C": 18.5, "arrhenius_activation_energy_eV_at_250_C": {"r²SCAN+rVV10": 0.84, "rev-vdW-DF2": 0.67, "optB88-vdW": 0.86, "HSE06-D3(BJ)": 0.7, "ωB97M-V": 0.76}, "log10_rate_constant_per_second": {"r²SCAN+rVV10": [8.5, 10.4, 11.7, 12.6], "rev-vdW-DF2": [10.6, 12.1, "at once", "at once"], "optB88-vdW": [8.3, 10.3, 11.6, 12.5], "HSE06-D3(BJ)": [10.2, 11.8, 12.9, "at once"], "ωB97M-V": [9.5, 11.2, 12.4, "at once"], "spread": [2.3, 1.8, null, null]}}, "log10_chance_that_a_colliding_molecule_reacts_before_it_leaves": {"r²SCAN+rVV10": [-20.6, -17.6, -15.5, -14.0], "rev-vdW-DF2": [-22.8, -19.3, -17.0, -15.2], "optB88-vdW": [-18.0, -15.5, -13.7, -12.4], "HSE06-D3(BJ)": [-20.9, -17.8, -15.7, -14.1], "ωB97M-V": [-23.3, -19.7, -17.3, -15.5], "spread": [5.3, 4.2, 3.6, 3.1]}, "log10_rate_per_site_per_second_if_it_were_the_only_reaction": {"r²SCAN+rVV10": [-16.4, -13.4, -11.4, -9.9], "rev-vdW-DF2": [-18.6, -15.2, -12.9, -11.2], "optB88-vdW": [-13.8, -11.3, -9.6, -8.4], "HSE06-D3(BJ)": [-16.8, -13.7, -11.6, -10.1], "ωB97M-V": [-19.1, -15.6, -13.2, -11.5], "spread": [5.3, 4.3, 3.6, 3.1]}}, {"equation": "N–H* + Ru(EtCp)₂ → N–Ru(EtCp)* + EtCpH", "vibrations": "calculated and estimated", "over_its_transition_state_from_the_bound_molecule": {"log10_prefactor_per_second_at_250_C": 13.1, "log10_rate_constant_per_second": {"r²SCAN+rVV10": [-15.8, -10.3, -6.5, -3.8], "rev-vdW-DF2": [-15.7, -10.2, -6.4, -3.7], "optB88-vdW": [-14.8, -9.5, -5.9, -3.2], "HSE06-D3(BJ)": [-16.4, -10.8, -7.0, -4.2], "ωB97M-V": [-19.0, -12.8, -8.7, -5.7], "spread": [4.2, 3.3, 2.8, 2.5]}}, "log10_rate_per_site_per_second_if_it_were_the_only_reaction": {"r²SCAN+rVV10": [-19.0, -15.5, -13.2, -11.4], "rev-vdW-DF2": [-20.9, -17.1, -14.5, -12.6], "optB88-vdW": [-16.4, -13.4, -11.4, -9.9], "HSE06-D3(BJ)": [-17.2, -14.0, -11.9, -10.3], "ωB97M-V": [-20.7, -17.0, -14.4, -12.5], "spread": [4.5, 3.7, 3.1, 2.7]}}, {"equation": "Ru(EtCp)₂ → Ru(EtCp)* + EtCp*", "note": "By r²SCAN+rVV10 at 150 °C its product mostly falls back, so its rate rests on the assumed further step, and would be higher if that is quicker.", "vibrations": "calculated and estimated", "over_its_transition_state_from_the_bound_molecule": {"log10_prefactor_per_second_at_250_C": 13.2, "log10_rate_constant_per_second": {"r²SCAN+rVV10": [-24.6, -17.4, -12.5, -8.9], "rev-vdW-DF2": [-24.9, -17.6, -12.7, -9.1], "optB88-vdW": [-23.9, -16.8, -12.0, -8.5], "HSE06-D3(BJ)": [-25.8, -18.4, -13.3, -9.6], "ωB97M-V": [-27.0, -19.4, -14.1, -10.3], "spread": [3.1, 2.6, 2.1, 1.8]}}, "log10_rate_per_site_per_second_if_it_were_the_only_reaction": {"r²SCAN+rVV10": [-36.5, -32.2, -29.2, -27.1], "rev-vdW-DF2": [-39.4, -34.5, -31.2, -28.8], "optB88-vdW": [-34.3, -30.4, -27.7, -25.8], "HSE06-D3(BJ)": [-34.5, -30.5, -27.8, -25.8], "ωB97M-V": [-36.5, -32.2, -29.2, -27.1], "spread": [5.1, 4.1, 3.5, 3.0]}}]}, "notes_on_the_results": {"doubts": ["The bound molecule comes within 2.9 Å of its periodic image, so its energy includes that contact."]}, "run_times": ["placing of the adsorbate's starts, by geometry alone: 7 s on 4 vCPUs (AMD EPYC).", "relaxations with a learned potential, and not DFT, 2 runs (161 atoms): 3 to 52 s each on one shared H100.", "anneals by molecular dynamics, and relaxations with a learned potential, and not DFT, 4 runs (144 to 161 atoms): 17 to 73 s each on one shared H100.", "search for poses with the learned potential PET-MAD-S 1.6.0 and D3 (161 atoms): 1,829 s on 16 vCPUs (Intel Xeon).", "r²SCAN+rVV10 relaxation, with the learned potential PET-MAD choosing the steps, 16 runs (128 to 161 atoms): 50 to 547 s each on 16 vCPUs (AMD EPYC, Intel Xeon).", "r²SCAN+rVV10 single point, with a search for lower electronic states, 29 runs (128 to 161 atoms): 123 to 1,519 s each on 16 vCPUs (AMD EPYC, Intel Xeon).", "r²SCAN+rVV10 relaxation of a molecule in the DFT code, with the learned potential PET-MAD choosing the steps, 2 runs (33 atoms): 48 to 336 s each on 16 vCPUs (AMD EPYC).", "r²SCAN+rVV10 single point of a molecule in the DFT code, with a search for lower electronic states (33 atoms): 36 s on 16 vCPUs (AMD EPYC).", "search for the step's paths with the learned potential PET-MAD and D3(BJ), 3 runs (161 atoms): 5,771 to 17,082 s each on 16 vCPUs (AMD EPYC, Intel Xeon).", "first guesses at the step's saddles with the learned potential PET-MAD and D3(BJ), 3 runs (161 atoms): 441 to 693 s each on 16 vCPUs (Intel Xeon).", "searches for saddles and their ends with a learned potential, and not DFT, 9 runs (161 atoms): 25 to 596 s each on one shared H100.", "turning groups about their bonds, with no energies, 3 runs: 4 s each on 4 vCPUs (AMD EPYC).", "checks of the proposed structures with the learned potential PET-MAD and D3(BJ), 3 runs (161 atoms): 264 to 2,139 s each on 8 vCPUs (Intel Xeon).", "r²SCAN+rVV10 search for saddles and their ends in the DFT code, with the learned potential PET-MAD choosing the steps, 3 runs (161 atoms): 1,119 to 3,446 s each on 32 vCPUs (AMD EPYC, Intel Xeon).", "r²SCAN+rVV10 search for saddles and their ends in the DFT code, with the learned potential PET-MAD choosing the steps, 4 runs (161 atoms): 1,920 to 8,693 s each on 16 vCPUs (AMD EPYC, Intel Xeon).", "r²SCAN+rVV10 relaxation of a molecule in the DFT code, with the learned potential PET-MAD choosing the steps, 2 runs (17 atoms): 32 to 38 s each on 8 vCPUs (AMD EPYC, Intel Xeon).", "r²SCAN+rVV10 single point of a molecule in the DFT code, with a search for lower electronic states, 2 runs (17 atoms): 53 to 61 s each on 8 vCPUs (AMD EPYC, Intel Xeon).", "rev-vdW-DF2 single point of a molecule in the DFT code, with a search for lower electronic states (33 atoms): 32 s on 16 vCPUs (AMD EPYC).", "optB88-vdW single point of a molecule in the DFT code, with a search for lower electronic states (33 atoms): 22 s on 16 vCPUs (AMD EPYC).", "HSE06-D3(BJ) single point of a molecule in the DFT code, with a search for lower electronic states (33 atoms): 10 s on one H200.", "ωB97M-V single point of a molecule in the DFT code, with a search for lower electronic states (33 atoms): 20 s on one H200.", "rev-vdW-DF2 single point of a molecule in the DFT code, with a search for lower electronic states, 2 runs (17 atoms): 26 to 36 s each on 8 vCPUs (AMD EPYC, Intel Xeon).", "optB88-vdW single point of a molecule in the DFT code, with a search for lower electronic states, 2 runs (17 atoms): 26 to 51 s each on 8 vCPUs (AMD EPYC, Intel Xeon).", "HSE06-D3(BJ) single point of a molecule in the DFT code, with a search for lower electronic states, 2 runs (17 atoms): 37 to 78 s each on 8 vCPUs (AMD EPYC, Intel Xeon).", "ωB97M-V single point of a molecule in the DFT code, with a search for lower electronic states, 2 runs (17 atoms): 87 to 300 s each on 8 vCPUs (AMD EPYC, Intel Xeon).", "rev-vdW-DF2 single point, with a search for lower electronic states, 3 runs (128 to 161 atoms): 67 to 82 s each on 16 vCPUs (AMD EPYC, Intel Xeon).", "optB88-vdW single point, with a search for lower electronic states, 3 runs (128 to 161 atoms): 73 to 207 s each on 16 vCPUs (AMD EPYC, Intel Xeon).", "HSE06-D3(BJ) single point, with a search for lower electronic states, 3 runs (128 to 161 atoms): 659 to 1,321 s each on 16 vCPUs (AMD EPYC, Intel Xeon).", "ωB97M-V single point, with a search for lower electronic states, 3 runs (128 to 161 atoms): 1,699 to 5,624 s each on 16 vCPUs (AMD EPYC, Intel Xeon).", "rev-vdW-DF2 single points on 5 structures in the DFT code, with a search for lower electronic states (161 atoms): 1,454 s on 16 vCPUs (Intel Xeon).", "optB88-vdW single points on 5 structures in the DFT code, with a search for lower electronic states (161 atoms): 606 s on 16 vCPUs (Intel Xeon).", "HSE06-D3(BJ) single points on 5 structures in the DFT code, with a search for lower electronic states (161 atoms): 10,841 s on 16 vCPUs (Intel Xeon).", "a run of the DFT code that needed more memory, 3 runs (161 atoms): 4,250 to 18,320 s each on 16 vCPUs (Intel Xeon).", "ωB97M-V single points on 5 structures in the DFT code, with a search for lower electronic states (161 atoms): 8,829 s on 32 vCPUs (AMD EPYC).", "rev-vdW-DF2 single points on 6 structures in the DFT code, with a search for lower electronic states (161 atoms): 1,552 s on 16 vCPUs (Intel Xeon).", "optB88-vdW single points on 6 structures in the DFT code, with a search for lower electronic states (161 atoms): 1,650 s on 16 vCPUs (Intel Xeon).", "HSE06-D3(BJ) single points on 6 structures in the DFT code, with a search for lower electronic states (161 atoms): 4,116 s on 16 vCPUs (AMD EPYC).", "ωB97M-V single points on 6 structures in the DFT code, with a search for lower electronic states (161 atoms): 22,118 s on 32 vCPUs (Intel Xeon).", "rev-vdW-DF2 single points on 4 structures in the DFT code, with a search for lower electronic states (161 atoms): 1,553 s on 16 vCPUs (Intel Xeon).", "optB88-vdW single points on 4 structures in the DFT code, with a search for lower electronic states (161 atoms): 476 s on 16 vCPUs (Intel Xeon).", "HSE06-D3(BJ) single points on 4 structures in the DFT code, with a search for lower electronic states (161 atoms): 3,884 s on 16 vCPUs (Intel Xeon).", "ωB97M-V single points on 4 structures in the DFT code, with a search for lower electronic states (161 atoms): 5,266 s on 32 vCPUs (AMD EPYC).", "r²SCAN+rVV10 force constants by finite differences in the DFT code, 18 runs (33 to 161 atoms): 544 to 3,658 s each on 16 vCPUs (AMD EPYC, Intel Xeon).", "r²SCAN+rVV10 force constants by finite differences in the DFT code (17 atoms): 488 s on 8 vCPUs (AMD EPYC)."]}